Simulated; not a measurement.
{"formula": "PdAuIn2", "space_group": "P-3m1", "property": "plasma frequency and Fermi velocity", "method": {"name": "r²SCAN", "program": "The DFT code and BoltzTraP2 26.3.1", "known_error": "In our tests on 28 metals, its plasma frequencies missed the measured ones by 13% in the median and were mostly too high, most of all in the magnets Fe and FeSn, at 1.7 and 2.6 times the measured."}, "notes": ["BoltzTraP2 interpolated the bands from 724 irreducible k-points. The sums over the Fermi surface are at 300 K, without spin–orbit coupling. The plasma frequency is Drude's, unscreened. All electrons are taken to have one mean free path λ, which isn't calculated. Correlations that make electrons heavier are left out."], "structure": {"cell": {"a": 4.233, "c": 5.484}, "sites": [["Pd", "1a", 0, 0, 0], ["Au", "1b", 0, 0, 0.5], ["In", "2d", "1/3", "2/3", 0.2332]], "relaxed_in": "r²SCAN", "starting_structure": "a calculated one, made by putting other elements into a structure from the Materials Project or the Crystallography Open Database and relaxing it with the learned potential PET-OMat"}, "values": {"plasma_frequency_eV": 7.53, "rms_fermi_velocity_1e5_m_per_s": 10.9, "resistivity_times_mean_free_path_1e-16_ohm_m2": 9.97, "lowest_plasma_frequency_eV": 5.7, "highest_plasma_frequency_eV": 8.3, "resistivity_times_mean_free_path_along_best_axis_1e-16_ohm_m2": 8.3, "resistivity_times_mean_free_path_along_worst_axis_1e-16_ohm_m2": 16.6}, "ground_state": {"method": "r²SCAN", "program": "dft", "energy_above_hull_meV_per_atom": 14, "magnetic_order": "none"}, "notes_on_the_results": {"notes": ["The plasma frequency is 8.30 eV in the ab plane and 5.70 along c, with a root mean square of 7.53. On their own k-mesh, these sums have 0.39 states per eV and atom at the Fermi level.", "The resistivity times λ is 8.30 × 10⁻¹⁶ Ω m² in the ab plane and 16.6 along c, with a harmonic mean of 9.97."]}, "run_times": {"this_property": ["r²SCAN single point with band energies, 4 runs (4 atoms, 486 k-points): from 9 s (bands at 101 k-points) to 19 s (bands at 320 k-points) on 4 vCPUs (AMD EPYC), summing to 59 s.", "r²SCAN single point with band energies (4 atoms, 486 k-points, bands at 724 k-points): 9 s on 16 vCPUs (AMD EPYC).", "BoltzTraP2, band interpolation and Boltzmann transport, 3 runs (4 atoms, 4 bands): from 14 s (101 irreducible k-points) to 17 s (724 irreducible k-points) on 4 vCPUs (AMD EPYC), summing to 47 s.", "Together these used 9.5 vCPU-minutes."]}}